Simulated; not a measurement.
{"formula": "Cs2BaPu3O12", "space_group": "P-1", "property": "magnetic ground state among collinear orders", "method": {"name": "r²SCAN", "program": "dft", "known_error": "On compounds of Ce, Yb and the actinides in our tests, it told rightly whether a magnet has a net moment or is an antiferromagnet in 29 of 41, and gave moments to 30 of 43 that have no magnetic order."}, "notes": ["The moments are spins alone, and a site's is that within a sphere whose radius is about 0.4 of its atom's shortest bond.", "A label such as Pu3 counts that element's sites, in the structure's order.", "The values with spin–orbit coupling rest on a further run, with no atom moved and the spins started along c. All the others leave it out. A small change in an actinide's spin doesn't show that the coupling matters little.", "A partly filled 5f shell has several states in r²SCAN, and a calculation can end in one that is up to 0.1 eV per atom above the lowest, with another gap and another ranking of the magnetic orders. An order of the 5f electrons can distort a crystal far more here than it really does: in our tests it strained a cubic one by 3.5%.", "The moments on plutonium are the spins alone, without the orbital moment, which opposes the spin and is usually as large or larger. The real moments on plutonium, and their order, may be quite different, or they may vanish.", "r²SCAN puts the filled 5f levels of plutonium too high and the empty ones too low, so the real gap may be much wider than r²SCAN's, as it was by 1.5 to 2 eV in our tests of three dioxides.", "With spin–orbit coupling a gap in r²SCAN is usually too narrow, so it needn't be nearer the real one than the gap without."], "caution": "Some of these results are doubtful; see the notes after them.", "structure": {"cell": {"a": 7.338, "b": 7.648, "c": 7.683, "alpha": 62.77, "beta": 63.32, "gamma": 63.58}, "sites": [["Cs", "2i", 0.3666, 0.3876, 0.3923], ["Ba", "1a", 0, 0, 0], ["Pu", "1b", 0, 0, 0.5], ["Pu", "1c", 0, 0.5, 0], ["Pu", "1d", 0.5, 0, 0], ["O", "2i", 0.0127, 0.6959, 0.6859], ["O", "2i", 0.1916, 0.9906, 0.5976], ["O", "2i", 0.196, 0.5938, 0.9893], ["O", "2i", 0.2306, 0.2696, 0.8891], ["O", "2i", 0.2429, 0.8872, 0.2594], ["O", "2i", 0.4702, 0.8836, 0.8623]], "relaxed_in": "r²SCAN", "starting_structure": "a calculated one from the Alexandria database"}, "values": {"magnetic_order": "ferrimagnetic", "kind_of_order_is_decided_in_this_method": false, "net_moment_μB_per_formula_unit": 2.0, "magnetisation_T": 0.071, "site_moments_μB": {"Pu3": 1.66, "Pu1": 1.09, "Pu2": -1.01, "O5": -0.09, "O4": 0.04, "O3": 0.04, "O6": -0.09, "O2": -0.05}, "with_spin_orbit": {"sizes_of_spin_moments_μB": {"Pu": {"from": 0.93, "to": 1.54}}, "net_spin_moment_μB_per_formula_unit": 1.9}, "without_it_on_the_same_k_points": {"sizes_of_spin_moments_μB": {"Pu": {"from": 1.01, "to": 1.66}}, "net_spin_moment_μB_per_formula_unit": 2.0}, "list_of_orders": [{"order": "spins opposed in none of the Pu1–Pu3 pairs at 3.95 Å, all of the Pu2–Pu3 pairs at 3.95 Å, all of the Pu1–Pu2 pairs at 3.99 Å and none of the Pu2–Pu3 pairs at 6.37 Å", "energy_meV_per_magnetic_atom": -5.4}, {"order": "the ground state's order (spins opposed in none of the Pu1–Pu3 pairs at 3.95 Å, all of the Pu2–Pu3 pairs at 3.95 Å, all of the Pu1–Pu2 pairs at 3.99 Å and all of the Pu2–Pu3 pairs at 6.37 Å)", "energy_meV_per_magnetic_atom": -5.4}, {"order": "spins opposed in none of the Pu1–Pu3 pairs at 3.95 Å, none of the Pu2–Pu3 pairs at 3.95 Å, none of the Pu1–Pu2 pairs at 3.99 Å and all of the Pu2–Pu3 pairs at 6.37 Å", "energy_meV_per_magnetic_atom": -0.4}, {"order": "parallel spins", "energy_meV_per_magnetic_atom": 0}, {"order": "spins opposed in all of the Pu1–Pu3 pairs at 3.95 Å, none of the Pu2–Pu3 pairs at 3.95 Å, all of the Pu1–Pu2 pairs at 3.99 Å and all of the Pu2–Pu3 pairs at 6.37 Å", "energy_meV_per_magnetic_atom": 5.2}]}, "ground_state": {"method": "r²SCAN", "program": "dft", "energy_above_hull_meV_per_atom": 1}, "notes_on_the_results": {"notes": ["By their coarse meshes of k-points, the list's energies can be several meV off.", "The crystal's relaxation began in space group R-3m with 18 atoms in the primitive cell, and didn't keep that symmetry.", "The magnetic order is undecided, since the lowest states are too close to rank with confidence. One of them has opposed spins and no net moment, and the values are for another. Spins are opposed in all of the Pu2–Pu3 pairs at 3.95 Å and in all of the Pu1–Pu2 pairs at 3.99 Å.", "This is the lowest state found from 20 collinear starts. The list's distances and energies, per Pu, are from rougher runs with fewer k-points, on one structure close to the final one. With the two compared states relaxed and with the full k-points, this state lies 9.7 meV per Pu below parallel spins. The list leaves out further states, from +5.3 up.", "The states in the list of orders may have different fillings of the f orbitals, and much of their differences in energy may not be a coupling of the spins.", "Parallel spins gain 176 meV per Pu by a distortion that changes the crystal's symmetry, to which an opposed order led, and the comparison allows for that. Much of that gain may come from another filling of the f orbitals, and not from the atoms' moves.", "Parallel spins lie far closer to this order in the list, so they have a lower state than the one that was relaxed. The final difference is then too large for a coupling of the spins."]}}